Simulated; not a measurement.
{"formula": "Ba3CaP2Cl2", "space_group": "Cm", "property": "orbital make-up of the electronic states", "method": {"name": "r²SCAN+rVV10, with Löwdin's projections of the states", "program": "our DFT code", "known_error": "In our tests on 61 crystals, our DFT code and VASP agreed within 0.05 eV on a centre and 1 point on a share nine times in ten, but another choice of orbitals often changes a share by 10 to 60% of itself, and typically moves a centre by 0.1 eV, or by 0.3 for an early metal's d and 0.7 for a metal's p."}, "notes": ["Our DFT code projects the states on free atoms' orbitals, made orthogonal by Löwdin's method, and our own script averages over energy, so counts and shares are approximate.", "A shell's centre is the mean energy of the middle 80% of its filled states, over all its element's atoms, and its marks are the means around their 10% and 90% points. Its count includes its share of the bonds, so a formally empty shell has one too.", "Energies are from the valence-band top, and states are counted down to −17 eV. A shell may have gaps between its marks, so its centre is a mean and needn't be a level. Weight in a distant band can pull a mark far out, and the centre too.", "The shares of the highest filled and the lowest empty state are means over any states that are degenerate with them. Those within 0.3 eV can differ, since a flatter band nearby can outweigh that state.", "The rest of the states lies in shells that aren't named, such as most elements' outer s, or in no orbital, as between the atoms. Most metals' empty p shells aren't projected on, so their neighbours' counts and shares take in part of that weight.", "The empty d shells of Ba and Ca are projected on for the shares, and not for the counts.", "The d shells of Ba and Ca are wide enough to take in part of the neighbours' states, so their weight in the filled states can be too high.", "These states are calculated without spin–orbit coupling, which would split Ba 5p.", "The remaining notes are on the crystal's structure and ground state.", "The gap in r²SCAN+rVV10 is typically 20 to 30% too narrow, by our tests."], "values": {"filled_shells": {"Ba 5p": {"electrons_per_atom": 6.0, "centre_eV": -12.7, "lower_mark_eV": -13.0, "upper_mark_eV": -12.3}, "P 3p": {"electrons_per_atom": 5.0, "centre_eV": -0.42, "lower_mark_eV": -1.1, "upper_mark_eV": -0.1}, "Cl 3p": {"electrons_per_atom": 5.8, "centre_eV": -4.56, "lower_mark_eV": -4.9, "upper_mark_eV": -4.4}}, "shares_within_0.3_eV_of_the_valence_band_top_percent": {"P 3p": 70, "Ba 5d": 20, "Ca 3d": 5, "Cl 3p": 1, "the rest": 4}, "shares_within_0.3_eV_of_the_conduction_band_bottom_percent": {"Ba 5d": 81, "Ca 3d": 12, "P 3p": 2, "Cl 3p": 1, "the rest": 4}, "shares_of_the_highest_filled_state_percent": {"P 3p": 69, "Ba 5d": 24, "Ca 3d": 2, "Cl 3p": 2, "the rest": 2}, "shares_of_the_lowest_empty_state_percent": {"Ba 5d": 84, "Ca 3d": 12, "the rest": 3}}, "structure": {"cell": {"a": 14.813, "b": 4.525, "c": 7.845, "beta": 100.26}, "sites": [["Ba", "2a", 0, 0, 0], ["Ba", "2a", 0.2362, 0, 0.7437], ["Ba", "2a", 0.5067, 0, 0.4953], ["Ca", "2a", 0.7155, 0, 0.233], ["P", "2a", 0.1254, 0, 0.3619], ["P", "2a", 0.6191, 0, 0.8784], ["Cl", "2a", 0.3574, 0, 0.1351], ["Cl", "2a", 0.8637, 0, 0.5932]], "relaxed_in": "r²SCAN+rVV10", "starting_structure": "a calculated one, made by putting other elements into a structure from the Materials Project or the Crystallography Open Database and relaxing it with the learned potential PET-OMat"}, "ground_state": {"method": "r²SCAN+rVV10", "program": "our DFT code", "energy_above_hull_meV_per_atom": 31, "magnetic_order": "none"}, "notes_on_the_results": {"notes": ["The highest energy at which Ba 5p holds most of the states is −12.46 eV, and the next band begins 4.50 eV above that."]}, "run_times": {"this_property": ["Our DFT code, r²SCAN+rVV10 single point with density of states, 2 runs (8 atoms, 144 k-points, 1,183-point k-mesh for the density of states): 38 to 61 s each on 16 vCPUs (Intel Xeon).", "Of these, the runs added for the analysis of the shells (methods run: r²SCAN+rVV10) used 16 vCPU-minutes.", "Of these, the runs added for the analysis of the band edges (methods run: r²SCAN+rVV10) used 10 vCPU-minutes.", "A calculation may also rest on runs that weren't added for it."]}}